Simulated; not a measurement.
{"material": "amorphous SiO₂/largely crystalline HfO₂ with an oxide layer of 75% Ac and 25% Ga", "family": "dipole layers between amorphous silica and largely crystalline hafnia", "design": {"dopant": "Ac", "codopant": "Ga", "share": 25}, "added_cations_1e14_per_cm2": {"Ac": 5.44, "Ga": 1.81}, "method": "Learned potentials made this structure. NEP89 quenched the two films, and PET-MAD relaxed them, and then, with every mass set to 25 u, melted the middle of the stack at 5000 K, held it at 3200 K for 4.5 ps, cooled it to 1400 K in 9 ps and then to 100 K, and relaxed it. r²SCAN at 500 eV (PAW, Γ point, dipole correction) then relaxed it for up to 12 steps, towards 0.12 eV/Å. Atoms tagged 0 stayed where the potentials put them, and those tagged 2 moved as one body. The undoped stacks' and crystalline oxides' values were calculated beforehand in the DFT code, with the same PAW files. A threshold shift is the vacuum step of a blank, which is the same stack with a layer of HfO₂, less this stack's.", "check_against_measurements": "This method missed its check: for six elements, differences between mean shifts were 0.32 V off, where 0.25 was allowed and predicting no change gives 0.44. That supports a large change's direction, and not its size. The other quantities are unchecked. No measured shift was compared for Ac. No measured shift was compared for Ga.", "limits": "There is no silicon channel, gate metal or fixed charge, and the layer was put at the interface by hand. The potentials have no explicit long-range electrostatics. PET-MAD's energies favour large dipoles more than r²SCAN's do, so it probably exaggerates differences between layers. The slab's free faces can set its gap. The melt's height is fixed by an assumed volume for each oxide, which the added thickness mostly repeats.", "note": "This is one small glass. Its step scatters from glass to glass by 0.6 to 1.2 V, depending on the layer, so only the mean of many is a prediction. A state's shares are as the DFT code divides it among the atoms, and another division would give other shares.", "zero_of_the_shifts": "The blank only adds HfO₂ to HfO₂, which should shift nothing, yet its vacuum step lies 0.26 ± 0.05 V from that of the stack with no layer, for an unknown cause. So the zero of these shifts is unsure by about that much, and those from the blank were mostly more negative than the measured ones.", "threshold_shift_of_all_cells_V": {"mean": -0.491, "standard_error": 0.072, "cells": 126, "mean_from_the_stack_with_no_layer": -0.238}, "r2SCAN": {"vacuum_step_hafnia_less_silica_eV": -0.368, "slab_gap_eV": 4.077, "highest_filled_state_shares": {"O": 0.95, "Si": 0.0, "Hf": 0.02, "Ac": 0.02, "Ga": 0.01}, "lowest_empty_state_shares": {"O": 0.65, "Si": 0.19, "Hf": 0.04, "Ac": 0.06, "Ga": 0.07}, "threshold_shift_V": -0.6, "largest_force_left_eV_per_angstrom": 0.104, "dopants": {"Ac": {"effective_coordination_number": 5.64, "oxygen_bond_angstrom": 2.536, "share_of_its_oxygens_on_Si": 0.41, "share_of_its_oxygens_on_Hf": 0.62}, "Ga": {"effective_coordination_number": 3.88, "oxygen_bond_angstrom": 1.865, "share_of_its_oxygens_on_Si": 0.25, "share_of_its_oxygens_on_Hf": 0.62}}, "Si_O_Si_bridges": 43, "oxygens_on_one_Si": 10, "O_O_bonds": 0}, "structure_from_the_learned_potentials": {"cell_angstrom": [10.5, 10.5, 30.0], "elements": "O O O Si O O Si O O Si Si Si O O Si Si O Si O Si O Si Si Si O O Si O Si O O O Si Si O O Si O O Si O O Si O O O O O O O O O O Si O Si Si O O Si O O O O O O O O Si O O O O Hf Hf O O O O O O O O Hf Hf O O Hf O O O Hf O O O O Hf Hf O O O O Hf O Hf O O O Hf O Hf Hf O O O O O Hf Hf Hf O O O Hf Hf O O Hf O Hf O O O Hf O Hf O O O O Hf O Hf O O Ac O O O Ga Ga O Ac O Ac O O Ac O Ac Ac O O O", "tags": "01101111001111000100001000001101110101111011110100001100111001111000101021211221222121121211111111222211122221221211122112212211122222112112221111111111111111111111", "positions_angstrom": [[9.99, 1.163, 5.585], [7.463, 1.284, 11.311], [6.707, 1.142, 15.801], [6.334, 0.602, 7.375], [10.495, 8.428, 9.509], [9.096, 7.453, 12.058], [9.864, 3.858, 10.722], [1.239, 0.319, 9.598], [8.33, 4.993, 8.077], [7.31, 4.896, 9.341], [0.007, 1.319, 9.287], [4.306, 8.7, 10.066], [9.245, 0.471, 9.804], [9.473, 3.335, 12.246], [10.016, 8.405, 7.965], [2.273, 7.023, 7.195], [2.165, 5.665, 6.297], [7.666, 7.485, 11.333], [5.89, 4.426, 8.661], [10.462, 2.546, 6.374], [2.137, 4.033, 8.366], [7.879, 7.685, 6.151], [3.876, 3.807, 11.904], [8.198, 4.75, 6.46], [9.816, 9.944, 7.464], [5.176, 10.099, 6.823], [4.969, 8.501, 7.045], [7.59, 0.715, 6.356], [8.137, 2.205, 12.564], [7.329, 6.33, 10.166], [8.616, 7.689, 7.589], [4.45, 2.308, 11.504], [3.018, 2.974, 14.812], [1.208, 9.282, 10.197], [2.608, 6.528, 8.72], [8.3, 3.906, 10.208], [9.007, 10.452, 6.139], [8.607, 2.914, 16.397], [2.971, 4.559, 10.755], [7.719, 0.077, 10.21], [5.593, 0.538, 13.286], [3.49, 7.952, 6.6], [4.995, 6.67, 12.379], [7.515, 9.044, 10.775], [0.249, 2.511, 10.376], [1.67, 2.108, 14.977], [8.546, 9.016, 5.388], [4.372, 2.071, 15.014], [6.987, 0.029, 8.74], [0.841, 7.789, 7.244], [8.214, 6.169, 5.618], [1.482, 3.083, 6.013], [4.513, 7.413, 11.023], [5.364, 0.762, 14.916], [6.249, 7.796, 6.307], [5.566, 3.624, 7.262], [2.023, 5.12, 9.549], [6.587, 7.06, 12.518], [3.096, 0.299, 12.689], [2.477, 4.132, 6.781], [10.492, 2.224, 7.957], [7.067, 3.11, 13.298], [4.822, 10.121, 10.796], [2.711, 8.845, 9.851], [4.964, 4.985, 12.288], [5.664, 2.043, 7.575], [4.088, 3.887, 6.634], [4.992, 8.235, 8.633], [4.513, 0.703, 12.043], [6.736, 4.058, 6.214], [0.447, 5.04, 10.22], [9.41, 3.754, 6.03], [3.527, 0.414, 22.598], [8.693, 0.536, 20.436], [2.114, 5.67, 23.083], [7.989, 4.019, 18.74], [6.023, 3.976, 17.15], [8.735, 2.172, 24.563], [8.737, 9.168, 24.564], [4.896, 8.766, 19.661], [0.999, 0.421, 22.798], [6.25, 3.922, 22.798], [0.678, 9.171, 24.61], [6.316, 5.277, 18.899], [10.031, 0.42, 24.19], [7.485, 5.509, 20.919], [0.285, 9.928, 14.16], [2.116, 9.17, 23.084], [7.873, 9.178, 20.829], [8.736, 5.672, 24.566], [8.338, 8.757, 16.24], [8.96, 3.782, 20.534], [5.715, 0.66, 18.27], [2.423, 7.27, 18.833], [7.537, 2.154, 20.955], [10.09, 2.112, 20.929], [3.63, 7.511, 20.483], [3.36, 5.726, 17.083], [8.779, 7.415, 22.606], [3.485, 9.168, 24.556], [8.779, 0.416, 22.607], [0.677, 2.171, 24.611], [1.275, 9.147, 18.886], [0.092, 3.618, 18.894], [9.824, 7.382, 16.24], [6.251, 0.423, 22.798], [3.526, 3.918, 22.6], [0.998, 3.92, 22.795], [4.779, 7.42, 24.185], [2.296, 5.714, 20.983], [7.367, 9.172, 23.091], [2.114, 2.172, 23.083], [5.243, 3.279, 19.597], [5.925, 2.171, 24.612], [7.478, 7.0, 18.805], [2.654, 4.582, 18.688], [8.386, 1.054, 18.478], [4.778, 0.42, 24.184], [10.031, 3.92, 24.189], [3.688, 4.141, 20.432], [2.468, 2.388, 20.782], [1.0, 7.42, 22.797], [6.252, 7.422, 22.8], [6.857, 2.195, 17.716], [4.779, 3.92, 24.184], [5.926, 5.67, 24.612], [8.461, 5.741, 16.116], [0.947, 5.765, 19.321], [10.399, 7.702, 19.535], [7.366, 2.172, 23.09], [3.484, 2.169, 24.554], [3.486, 5.672, 24.555], [0.679, 5.669, 24.61], [10.031, 7.42, 24.189], [2.31, 0.486, 18.711], [8.64, 7.24, 20.436], [3.528, 7.416, 22.599], [4.836, 5.83, 20.221], [0.015, 0.025, 19.674], [8.776, 3.919, 22.607], [7.366, 5.671, 23.092], [5.925, 9.173, 24.611], [1.001, 1.879, 19.529], [2.681, 7.233, 16.189], [2.924, 3.462, 13.198], [9.311, 0.485, 15.851], [5.183, 6.401, 17.485], [0.128, 5.788, 17.432], [0.482, 8.966, 17.058], [9.286, 4.389, 17.281], [10.239, 8.456, 13.064], [0.163, 7.34, 14.478], [6.702, 4.612, 14.971], [2.361, 9.085, 20.862], [0.933, 1.353, 12.781], [4.177, 7.132, 13.651], [8.981, 1.192, 13.494], [2.725, 8.79, 14.571], [3.283, 4.306, 15.694], [6.131, 8.788, 17.468], [4.372, 0.578, 20.174], [4.733, 9.9, 15.546], [9.98, 5.531, 20.651], [0.905, 9.243, 11.78]]}, "structure_after_r2SCAN": {"cell_angstrom": [10.5, 10.5, 30.0], "elements": "O O O Si O O Si O O Si Si Si O O Si Si O Si O Si O Si Si Si O O Si O Si O O O Si Si O O Si O O Si O O Si O O O O O O O O O O Si O Si Si O O Si O O O O O O O O Si O O O O Hf Hf O O O O O O O O Hf Hf O O Hf O O O Hf O O O O Hf Hf O O O O Hf O Hf O O O Hf O Hf Hf O O O O O Hf Hf Hf O O O Hf Hf O O Hf O Hf O O O Hf O Hf O O O O Hf O Hf O O Ac O O O Ga Ga O Ac O Ac O O Ac O Ac Ac O O O", "tags": "01101111001111000100001000001101110101111011110100001100111001111000101021211221222121121211111111222211122221221211122112212211122222112112221111111111111111111111", "positions_angstrom": [[9.99, 1.163, 5.585], [7.393, 1.395, 11.226], [6.578, 0.958, 15.602], [6.334, 0.602, 7.375], [10.483, 8.481, 9.495], [9.117, 7.376, 11.783], [9.834, 3.94, 10.728], [1.164, 0.352, 9.841], [8.33, 4.993, 8.077], [7.31, 4.896, 9.341], [-0.004, 1.363, 9.331], [4.252, 8.768, 9.992], [9.208, 0.541, 9.784], [9.443, 3.438, 12.242], [10.016, 8.405, 7.965], [2.273, 7.023, 7.195], [2.165, 5.665, 6.297], [7.659, 7.524, 11.178], [5.89, 4.426, 8.661], [10.462, 2.546, 6.374], [2.137, 4.033, 8.366], [7.879, 7.685, 6.151], [3.895, 3.829, 11.724], [8.198, 4.75, 6.46], [9.816, 9.944, 7.464], [5.176, 10.099, 6.823], [4.969, 8.501, 7.045], [7.59, 0.715, 6.356], [8.041, 2.322, 12.516], [7.265, 6.38, 10.031], [8.616, 7.689, 7.589], [4.431, 2.351, 11.258], [2.998, 3.013, 14.652], [1.263, 9.229, 10.186], [2.608, 6.528, 8.72], [8.275, 3.937, 10.215], [9.007, 10.452, 6.139], [8.462, 2.741, 16.119], [2.897, 4.609, 10.707], [7.69, 0.151, 10.207], [5.494, 0.577, 13.083], [3.49, 7.952, 6.6], [5.021, 6.663, 12.248], [7.517, 9.115, 10.754], [0.221, 2.608, 10.351], [1.63, 2.218, 14.836], [8.546, 9.016, 5.388], [4.356, 2.122, 14.867], [6.987, 0.029, 8.74], [0.841, 7.789, 7.244], [8.214, 6.169, 5.618], [1.482, 3.083, 6.013], [4.304, 7.576, 11.102], [5.228, 0.735, 14.705], [6.249, 7.796, 6.307], [5.566, 3.624, 7.262], [1.968, 5.15, 9.516], [6.572, 7.146, 12.337], [2.992, 0.381, 12.45], [2.477, 4.132, 6.781], [10.492, 2.224, 7.957], [6.925, 3.222, 13.16], [4.79, 10.192, 10.631], [2.713, 8.964, 9.55], [5.021, 5.011, 11.959], [5.664, 2.043, 7.575], [4.088, 3.887, 6.634], [4.992, 8.235, 8.633], [4.426, 0.776, 11.852], [6.736, 4.058, 6.214], [0.396, 5.11, 10.165], [9.41, 3.754, 6.03], [3.226, 0.22, 22.237], [8.392, 0.332, 20.096], [1.814, 5.476, 22.722], [7.812, 3.914, 18.413], [5.848, 3.798, 16.95], [8.435, 1.978, 24.202], [8.437, 8.974, 24.203], [4.584, 8.587, 19.288], [0.699, 0.227, 22.437], [5.95, 3.728, 22.437], [0.377, 8.978, 24.249], [6.074, 5.134, 18.591], [9.731, 0.226, 23.829], [7.171, 5.34, 20.564], [0.205, 9.865, 13.807], [1.815, 8.976, 22.722], [7.579, 8.973, 20.486], [8.436, 5.478, 24.204], [8.096, 8.608, 15.858], [8.742, 3.577, 20.203], [5.856, 0.455, 18.164], [2.139, 7.066, 18.485], [7.258, 1.977, 20.587], [9.792, 1.874, 20.662], [3.356, 7.326, 20.131], [3.076, 5.777, 16.864], [8.478, 7.221, 22.244], [3.185, 8.974, 24.195], [8.479, 0.222, 22.246], [0.376, 1.978, 24.25], [0.973, 8.941, 18.604], [-0.088, 3.474, 18.774], [9.57, 7.249, 15.951], [5.951, 0.229, 22.436], [3.225, 3.724, 22.239], [0.697, 3.726, 22.434], [4.478, 7.226, 23.824], [1.984, 5.537, 20.638], [7.066, 8.978, 22.73], [1.813, 1.978, 22.721], [4.881, 3.013, 19.334], [5.624, 1.977, 24.25], [7.239, 6.829, 18.443], [2.371, 4.423, 18.32], [8.494, 1.037, 18.167], [4.478, 0.226, 23.822], [9.731, 3.726, 23.828], [3.35, 3.934, 20.048], [2.148, 2.167, 20.435], [0.7, 7.226, 22.436], [5.952, 7.228, 22.438], [6.828, 2.072, 17.414], [4.478, 3.726, 23.823], [5.625, 5.476, 24.251], [8.121, 5.68, 15.784], [0.63, 5.526, 19.017], [10.103, 7.457, 19.16], [7.065, 1.978, 22.728], [3.183, 1.975, 24.192], [3.185, 5.478, 24.194], [0.378, 5.476, 24.248], [9.73, 7.226, 23.828], [1.948, 0.283, 18.33], [8.364, 7.05, 20.096], [3.227, 7.222, 22.237], [4.516, 5.628, 19.84], [-0.248, -0.286, 19.548], [8.476, 3.725, 22.246], [7.066, 5.477, 22.73], [5.625, 8.979, 24.25], [0.65, 1.622, 19.229], [2.442, 7.249, 15.876], [3.001, 3.5, 13.044], [9.206, 0.311, 15.638], [4.968, 6.261, 17.124], [-0.151, 5.576, 17.083], [0.134, 8.841, 16.793], [8.945, 4.333, 16.816], [10.223, 8.333, 12.845], [-0.006, 7.201, 14.247], [6.125, 4.743, 14.77], [2.067, 8.866, 20.525], [0.821, 1.464, 12.711], [4.387, 6.852, 13.689], [8.888, 1.254, 13.361], [2.666, 8.644, 14.112], [3.284, 4.37, 15.46], [5.944, 8.675, 17.126], [4.106, 0.447, 19.786], [4.486, 9.903, 15.255], [9.675, 5.367, 20.385], [1.209, 8.735, 11.71]]}, "run_times": ["melt and quench of 2 cells with the learned potential PET-MAD, 64 runs (164 atoms): 3,773 to 7,438 s each on 4 vCPUs (AMD EPYC).", "r²SCAN relaxation, 128 runs (164 atoms): 340 to 8,489 s each on 16 vCPUs (AMD EPYC, Intel Xeon).", "HSE06 single point, 4 runs (164 atoms): 819 to 1,460 s each on 16 vCPUs (AMD EPYC)."]}